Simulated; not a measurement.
{"reaction": "RuF5 → RuF4 + F", "what": "Loss of F from ruthenium pentafluoride as a radical, in the gas", "about": "Each species is calculated as one uncharged molecule in vacuum, in its lowest form found, whatever its form in a real solid, liquid or vapour. Molecules are chosen to fill series, and some have never been made.", "series": ["Loss of F from MF5 as a radical, in the gas", "Loss of F from RuFₙ as a radical, in the gas"], "method": {"program": "The DFT code, in Gaussian basis sets, with all electrons and scalar relativity (X2C).", "structures": "Shapes, conformers and spins were searched with the learned potential OrbMol-v2. The lowest few of each spin were then relaxed in PBE0-D3(BJ), which also gave the harmonic vibrations. That used x2c-TZVPPall on C and H, and the energies' basis on other atoms.", "energies": "Single points on those structures, each with a search for lower electronic states, in x2c-TZVPPall (quadruple zeta from K on) with added diffuse functions, and with no counterpoise correction. Open shells are unrestricted, and so is a singlet where that lowers it. Each species has the spin that is lowest in ωB97M-V, which is the main method. ωB97M(2) is a double hybrid. Its second-order term can fail badly for a partly filled d shell, above all in the first row.", "CCSD(T)": "On restricted Hartree–Fock orbitals, in x2c-TZVPPall, plus MP2's change on going to x2c-QZVPPall with added diffuse functions. Hf to Hg instead have cc-pwCVTZ-PP and cc-pwCVQZ-PP, with core potentials. The valence is correlated, with any shells just under it, and the rest is frozen. It isn't extrapolated to a complete basis.", "thermal_terms": "An ideal gas at 1 bar, of rigid rotors with PBE0-D3(BJ)'s unscaled harmonic vibrations. The entropy of modes under about 100 cm⁻¹ is damped by Grimme's formula. Only one conformer counts, so entropies and free energies of floppy molecules are rough. All the methods share these terms, and the spin–orbit shift.", "charges_and_bond_orders": "Intrinsic charges and spin populations come from the DFT code's own form of intrinsic atomic orbitals, and bond orders are Wiberg–Mayer indices in similar orbitals.", "spin_orbit_coupling": "Its shift is that of self-consistent two-component PBE0, in a triple-zeta basis with spin–orbit core potentials on heavy atoms. A light degenerate radical has its first-order lowering instead, and a free F, Cl or Br atom has its hydride's shift plus that lowering (an atom's from the DFT code's built-in PBE atom)."}, "check_against_measurements": "This reaction counts as unchecked, as the check had too few cases like it. On 30 measured transition metals' bond enthalpies (nearly all to F, Cl or methyl, and none of them to Zr or Hf), ωB97M-V is off by a mean of 18 kJ/mol (4.8%), and passes the marks that were set beforehand.", "check_of_the_search": "Of 139 random reactions that were searched again, with 2.5 times the effort and other random starts, 0 of 263 species and 2 of 32 saddles came out over 4 kJ/mol lower. The largest fall in a barrier was 41 kJ/mol (13%). The reaction enthalpies moved by a mean of 0.1 kJ/mol (0.04%). That leaves out 1 whose repeat hadn't ended.", "products_less_reactants": {"enthalpy_at_298_K_kJ_per_mol": {"ωB97M-V": 243.8, "PBE0-D3(BJ)": 248.7, "r²SCAN-D4": 296.4, "ωB97M(2)": 257.2, "CCSD(T)": 232.3}, "agreement": "The 5 values agree on its sign. They span 64 kJ/mol, or 26% of ωB97M-V's.", "its_parts_kJ_per_mol": {"ωB97M-V electronic energy": 249.8, "spin–orbit shift": -2.2, "PBE0-D3(BJ) zero-point energy": -7.8, "heating to 298 K": 3.9}, "PBE0-D3(BJ)_entropy_at_298_K_J_per_mol_K": 142, "ωB97M-V_Gibbs_energy_at_1_bar_kJ_per_mol": {"298 K": 202, "500 K": 173, "700 K": 145}, "D3(BJ)_dispersion's_part_of_PBE0's_value_kJ_per_mol": 2.4}, "the_broken_bond_in_PBE0-D3(BJ)": {"ligand": "F", "distances_Å": {"Ru–F": 1.827}, "bond_order": 0.72, "relaxed_force_constant_N_per_m": 465, "ligand's_intrinsic_charge_e": -0.45, "ligand's_Bader_charge_e": -0.52, "electronic_energy_to_part_the_unrelaxed_fragments_kJ_per_mol": 370, "their_relaxation_afterwards_kJ_per_mol": {"the rest": -115, "the ligand": 0}}, "ceilings_on_the_rate": {"method": "A rough ceiling, as no path was searched: the equilibrium constant, times the rate at which the two products would rejoin if every collision of hard spheres 5 Å across did so, and at most kT/h. A barrier to rejoining, a change of spin or the need to line up makes the real rate lower, perhaps by powers of ten. It's the forward rate alone, in the high-pressure limit, so a small molecule at a reactor's pressure can be far slower, and a surface far faster. The rates aren't checked against measurements, and an error of 10 kJ/mol changes one 8-fold at 300 °C. The methods share their entropies, whose error can be tenfold too, and isn't in the spread.", "200 °C": {"log10_of_the_rate_per_s": {"ωB97M-V": -9.6, "PBE0-D3(BJ)": -10.1, "r²SCAN-D4": -15.4, "ωB97M(2)": -11.1, "CCSD(T)": -8.3}, "spread_across_methods_in_powers_of_ten": 7.1, "in_ωB97M-V": {"set_by": "the products' parting", "ΔH_kJ_per_mol": 244, "log10_of_the_prefactor_of_exp(−ΔH/RT)_per_s": 17.4}}, "300 °C": {"log10_of_the_rate_per_s": {"ωB97M-V": -4.9, "PBE0-D3(BJ)": -5.4, "r²SCAN-D4": -9.7, "ωB97M(2)": -6.2, "CCSD(T)": -3.9}, "spread_across_methods_in_powers_of_ten": 5.8, "in_ωB97M-V": {"set_by": "the products' parting", "ΔH_kJ_per_mol": 244, "log10_of_the_prefactor_of_exp(−ΔH/RT)_per_s": 17.3}}, "400 °C": {"log10_of_the_rate_per_s": {"ωB97M-V": -1.7, "PBE0-D3(BJ)": -2.1, "r²SCAN-D4": -5.8, "ωB97M(2)": -2.7, "CCSD(T)": -0.8}, "spread_across_methods_in_powers_of_ten": 5.0, "in_ωB97M-V": {"set_by": "the products' parting", "ΔH_kJ_per_mol": 244, "log10_of_the_prefactor_of_exp(−ΔH/RT)_per_s": 17.3}}}, "species": [{"species": "RuF5", "name": "ruthenium pentafluoride", "formula": "F5Ru", "spin": "quartet", "⟨S²⟩_in_ωB97M-V": 3.762, "spins_tried": ["doublet", "quartet"], "electronic_energies_of_other_low_spins_over_this_one_kJ_per_mol": {"broken-symmetry doublet (a mixture of spins, with ⟨S²⟩ = 1.76 in ωB97M-V)": {"ωB97M-V": 58.3, "PBE0-D3(BJ)": 58.3, "r²SCAN-D4": 60.0, "ωB97M(2)": 58.5}}, "starts_relaxed": {"by the learned potential": 34, "by DFT, until clearly higher": 11}, "in_PBE0-D3(BJ)": {"bonds_to_the_centre": [{"ligand": "F", "count": 4, "distances_Å": {"Ru–F": 1.827}, "bond_order": 0.72, "relaxed_force_constant_N_per_m": 465, "ligand's_intrinsic_charge_e": -0.45}, {"ligand": "F", "count": 1, "distances_Å": {"Ru–F": 1.783}, "bond_order": 0.88, "relaxed_force_constant_N_per_m": 526, "ligand's_intrinsic_charge_e": -0.34}], "angles_degrees": {"F–Ru–F": [89, 98, 164]}, "centre's_charge_e": {"intrinsic": 2.14, "Bader": 2.51}, "centre's_intrinsic_spin_population": 2.15, "dipole_moment_D": 0.65, "highest_filled_level_eV": -10.56, "orbital_gap_eV": 4.54, "zero_point_energy_kJ_per_mol": 30.4, "entropy_at_298_K_J_per_mol_K": 356, "strongest_harmonic_infrared_bands_[cm⁻¹,km/mol]": [[239, 20], [268, 19], [701, 17], [731, 507], [754, 61]], "atoms_Å": "Ru 0.000 0.000 0.000; F 1.701 0.484 -0.459; F -0.789 0.397 -1.549; F -1.483 -0.595 0.887; F -0.210 1.625 0.808; F 0.428 -1.735 -0.378"}}, {"species": "RuF4", "name": "ruthenium tetrafluoride", "formula": "F4Ru", "spin": "quintet", "⟨S²⟩_in_ωB97M-V": 6.011, "spins_tried": ["singlet", "triplet", "quintet"], "electronic_energies_of_other_low_spins_over_this_one_kJ_per_mol": {"triplet": {"ωB97M-V": 44.4, "PBE0-D3(BJ)": 62.2, "r²SCAN-D4": 68.3, "ωB97M(2)": 46.6}, "singlet": {"ωB97M-V": 39.6, "PBE0-D3(BJ)": 74.9, "r²SCAN-D4": 96.7, "ωB97M(2)": 38.8}}, "starts_relaxed": {"by the learned potential": 54, "by DFT, until clearly higher": 16}, "in_PBE0-D3(BJ)": {"bonds_to_the_centre": [{"ligand": "F", "count": 4, "distances_Å": {"Ru–F": 1.836}, "bond_order": 0.72, "relaxed_force_constant_N_per_m": 455, "ligand's_intrinsic_charge_e": -0.49}], "angles_degrees": {"F–Ru–F": [90, 171]}, "centre's_charge_e": {"intrinsic": 1.95, "Bader": 2.22}, "centre's_intrinsic_spin_population": 3.18, "dipole_moment_D": 0.0, "highest_filled_level_eV": -10.08, "orbital_gap_eV": 3.99, "zero_point_energy_kJ_per_mol": 22.6, "entropy_at_298_K_J_per_mol_K": 339, "strongest_harmonic_infrared_bands_[cm⁻¹,km/mol]": [[180, 36], [250, 16], [632, 3], [727, 530]], "atoms_Å": "Ru 0.000 0.000 0.000; F -1.277 0.971 -0.893; F -0.269 1.010 1.509; F 1.470 -0.783 0.772; F 0.077 -1.198 -1.389"}}, {"species": "F", "name": "fluorine atom", "formula": "F", "smiles": "[F]", "spin": "doublet", "⟨S²⟩_in_ωB97M-V": 0.752}], "run_times": ["search over shapes, conformers and spins, with the learned potential OrbMol-v2, 2 runs (5 to 6 atoms): 36 to 39 s each on 4 vCPUs (AMD EPYC, Intel Xeon).", "PBE0-D3(BJ) relaxations and vibrations, in the DFT code, 3 runs (1 to 6 atoms): 4 to 2,417 s each on 4 vCPUs (AMD EPYC).", "single points in four functionals, with PBE0's charges and bond orders, in the DFT code, 6 runs (1 to 6 atoms): 3 to 209 s each on 4 vCPUs (AMD EPYC).", "PBE0 single points without and with spin–orbit coupling, in the DFT code, 3 runs (2 to 6 atoms): 3 to 28 s each on 4 vCPUs (AMD EPYC).", "CCSD(T) in a triple-zeta basis, and MP2 in a quadruple-zeta one, in the DFT code, 2 runs (5 to 6 atoms): 135 to 399 s each on 8 vCPUs (AMD EPYC).", "CCSD(T) in a triple-zeta basis, and MP2 in a quadruple-zeta one, in the DFT code (1 atoms): 4 s on 4 vCPUs (AMD EPYC).", "PBE0-D3(BJ) single points of the two unrelaxed fragments, in the DFT code (5 atoms): 8 s on 4 vCPUs (AMD EPYC)."]}